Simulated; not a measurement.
{"formula": "RhBi3Te", "space_group": "P2_1/m", "property": "orbital make-up of the electronic states", "method": {"name": "r²SCAN+rVV10, with Löwdin's projections of the states", "program": "our DFT code", "known_error": "In our tests on 61 crystals, our DFT code and VASP agreed within 0.05 eV on a centre and 1 point on a share nine times in ten, but another choice of orbitals often changes a share by 10 to 60% of itself, and typically moves a centre by 0.1 eV, or by 0.3 for an early metal's d and 0.7 for a metal's p."}, "notes": ["Our DFT code projects the states on free atoms' orbitals, made orthogonal by Löwdin's method, and our own script averages over energy, so counts and shares are approximate.", "A shell's centre is the mean energy of the middle 80% of its filled states, over all its element's atoms, and its marks are the means around their 10% and 90% points. Its count includes its share of the bonds, so a formally empty shell has one too.", "Energies are from the Fermi level, and states are counted down to −12 eV, or −17 for Bi 6s, Bi 6p, Te 5s and Te 5p. A shell may have gaps between its marks, so its centre is a mean and needn't be a level. Weight in a distant band can pull a mark far out, and the centre too.", "Densities of states are of both spins, and are converged to about 5%, except beside narrow peaks and in dips. Those at the Fermi level are averaged over about 0.1 eV, so beside a steep edge they take in its tail.", "The rest of the states lies in shells that aren't named, such as most elements' outer s, or in no orbital, as between the atoms. Most metals' empty p shells aren't projected on, so their neighbours' counts and shares take in part of that weight.", "These states are calculated without spin–orbit coupling, which would split Bi 6p and Te 5p."], "values": {"filled_shells": {"Rh 4d": {"electrons_per_atom": 8.4, "centre_eV": -2.78, "lower_mark_eV": -4.6, "upper_mark_eV": -1.3}, "Bi 6s": {"electrons_per_atom": 1.9, "centre_eV": -11.02, "lower_mark_eV": -12.8, "upper_mark_eV": -5.6}, "Bi 6p": {"electrons_per_atom": 2.9, "centre_eV": -3.24, "lower_mark_eV": null, "upper_mark_eV": -0.8}, "Te 5s": {"electrons_per_atom": 1.9, "centre_eV": -11.06, "lower_mark_eV": -12.7, "upper_mark_eV": -7.8}, "Te 5p": {"electrons_per_atom": 4.3, "centre_eV": -2.58, "lower_mark_eV": -5.3, "upper_mark_eV": -0.8}}, "states_at_the_fermi_level_per_eV_per_atom": 0.51, "mean_states_per_eV_per_atom_in_ranges_from_the_fermi_level": {"−1.5 to 0 eV": 0.54, "−0.3 to 0 eV": 0.49, "0 to 0.3 eV": 0.48, "0 to 1.5 eV": 0.45}, "shares_at_the_fermi_level_percent": {"Bi 6p": 48, "Rh 4d": 25, "Te 5p": 17, "Bi 6s": 5, "Te 5s": 1, "the rest": 3}, "states_at_the_fermi_level_per_eV_per_atom_of_its_element": {"Rh 4d": 0.65, "Bi 6s": 0.046, "Bi 6p": 0.41, "Te 5s": 0.035, "Te 5p": 0.43}}, "structure": {"cell": {"a": 8.153, "b": 4.321, "c": 8.916, "beta": 112.52}, "sites": [["Rh", "2e", 0.0328, 0.25, 0.4083], ["Bi", "2e", 0.1395, 0.25, 0.1516], ["Bi", "2e", 0.1665, 0.25, 0.761], ["Bi", "2e", 0.7321, 0.25, 0.4947], ["Te", "2e", 0.5861, 0.25, 0.824]], "relaxed_in": "r²SCAN+rVV10", "starting_structure": "a calculated one from the Alexandria database"}, "ground_state": {"method": "r²SCAN+rVV10", "program": "our DFT code", "energy_above_hull_meV_per_atom": 105, "magnetic_order": "none"}, "notes_on_the_results": {"notes": ["Part of Bi 6p lies far down, among the s bands, which pull its lower mark down to −6.9 eV, so that isn't given as a value.", "Within 1.5 eV of the Fermi level the density of states, per eV and atom and averaged over about 0.1 eV, is highest (0.90) at the lower end of that range. Within 1.5 eV of the Fermi level it is lowest (0.34) at −0.50 eV."]}, "run_times": {"this_property": ["Our DFT code, r²SCAN+rVV10 single point with density of states (10 atoms, 200 k-points, 1,080-point k-mesh for the density of states): 51 s on 16 vCPUs (Intel Xeon)."]}}